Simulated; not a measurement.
{"formula": "Mg2InAl", "space_group": "I4/mmm", "property": "optical response and colour of a metal", "method": {"name": "r²SCAN", "program": "dft", "known_error": "In our tests on 21 metals, its reflectance near 633 nm missed the measured one by 4 percentage points in the median, but by 19 to 28 in copper, TiN and AuAl₂, and in an earlier test by 38 in VN."}, "notes": ["The spectrum is that of independent particles, without local fields or spin–orbit coupling. The free electrons' damping isn't calculated, but taken as 0.1 eV. The transitions between bands are smeared by 0.1 eV, and their lifetimes, which would smooth peaks and dips, are left out.", "A reflectance is a flat surface's at normal incidence, and the colour is that of its mirror reflection in daylight. They and ε are means over polarisations. The film is free-standing and has that mean ε, and the sunlight is AM1.5G. The sphere is far smaller than the wavelength, and a value for a range is a mean over photon energy.", "The lowest plasmon is taken as the first energy at which ε₁ rises through zero with an ε₂ under 2, or under 5 if that zero is sharp. The strongest peak of energy loss can lie far higher. Over 8 eV ε₁ often grazes zero, so the plasmon can be many eV wide, and another zero could have counted. Its energy hasn't been tested against measurement."], "structure": {"cell": {"a": 4.376, "c": 8.654}, "sites": [["Mg", "4d", 0, 0.5, 0.25], ["In", "2a", 0, 0, 0], ["Al", "2b", 0, 0, 0.5]], "relaxed_in": "r²SCAN", "starting_structure": "a calculated one from the Alexandria database"}, "values": {"unscreened_plasma_energy_of_free_electrons_eV": 9.26, "least_unscreened_plasma_energy_over_polarisations_eV": 8.57, "polarisation_of_plasmon_and_onset": "across c", "lowest_plasmon_eV": 12.3, "interband_onset_eV": null, "reflectance_percent": {"450 nm": 87, "550 nm": 83, "633 nm": 82, "650 nm": 81}, "permittivity_at_633_nm": {"ε1": -33, "ε2": 35}, "interband_ε2": {"0.5 eV": 8.2, "0.75 eV": 8.7, "1 eV": 8.0, "1.25 eV": 17, "1.5 eV": 40, "2 eV": 32, "3 eV": 7.2, "5 eV": 1.2}, "plasmonic_quality_−ε1/ε2_at_633_nm": 0.92, "colour_CIELAB": {"L*": 93, "a*": 0, "b*": -2, "C*": 2}, "sunlight_absorbed_by_an_opaque_piece_percent": 18, "daylight_through_a_10_nm_film_percent": 10, "width_of_hyperbolic_range_eV": 0.0, "absorption_of_a_small_sphere_in_water_um2_per_um3": {"400 to 700 nm": 5.0, "700 to 1350 nm": 3.0}, "mean_interband_ε2_from_800_to_2500_nm": 15}, "ground_state": {"method": "r²SCAN", "program": "dft", "energy_above_hull_meV_per_atom": 52, "magnetic_order": "none"}, "notes_on_the_results": {"notes": ["The free electrons' plasma energy is 9.26 eV (9.6 across c and 8.6 along c). The plasmon is given for light polarised across c, where the crystal conducts best. With the transitions between bands, the lowest plasmon lies at 12.30 eV, where that polarisation's ε₁ rises through zero and ε₂, with the free electrons' part, is 0.06.", "Up to 8 eV, the mean ε₂ of the transitions between bands has a local peak of 47 at 1.7 eV. For light polarised across c, the ε₂ of the transitions between bands is already over 1 at 0.3 eV, the lowest energy that is looked at, so no onset is given. A clear window, in which it stays under 1 just above the plasmon, is looked for only where the plasmon lies under 5 eV.", "At 633 nm, by axis, ε is −41 + 25i across c and −16 + 57i along c. Depending on the polarisation, it reflects 86% across c and 73% along c, a contrast of 13 points.", "Between 0.5 and 5 eV, a small sphere of it in water absorbs with its most prominent peak at 1.45 eV, where its cross-section for each volume is 8.1 μm² per μm³ and ε is −3.7 + 8.2i for the polarisation that absorbs most. By 5 eV that cross-section has risen further, to 77. The sphere's plasmon needs ε₁ near −3.5 and a small ε₂.", "From 1.49 eV to 1.85 eV, ε₁ is negative for one polarisation and positive for another. But to count as hyperbolic it has to be larger in size than ε₂ in both, and no such range is 0.05 eV wide. Within that stretch it comes nearest at 1.70 eV, where ε is −44 + 55i across c and 28 + 36i along c."]}, "run_times": {"this_property": ["r²SCAN single point with independent-particle optics (4 atoms, 800 k-points, 400-point k-mesh for the optics, 45 bands, k·p interpolation between the k-points): 43 s on 4 vCPUs (Intel Xeon)."]}}